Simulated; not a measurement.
{"material": "amorphous La₀.₇Nd₀.₃O₁.₅ on GaN", "family": "amorphous insulators on GaN and silicon carbide", "design": {"channel": "GaN", "host": "La", "guest": "Nd", "share": 0.3, "nitrogen": 0}, "what": "one cell of amorphous La₀.₇Nd₀.₃O₁.₅", "formula": "La25Nd11O54", "method": "Quenched from the melt with the learned potential PET-MAD, which also gave the vibrations, and relaxed with its cell in r²SCAN (our DFT code). The gap with vibrations is from one snapshot, so its difference from the gap at rest is noisy. A gap is at Γ. It passes over one filled level for every 20 anions, and up to as many empty ones that are spread over fewer than ten atoms. The optical permittivity is from r²SCAN in VASP.", "check_against_measurements": {"summary": "Barriers for holes were compared with 18 photoemission values from three groups, mostly of simple oxides on GaN. A change of insulator within one group's values was 0.63 eV off, against 1.03 eV for predicting no change, but among the metal oxides alone it was hardly better than predicting no change. Barriers for electrons failed the same check (1.6 eV off, no better than no change), and oxynitrides, the interface's own dipole and the other properties are unchecked.", "properties": {"barrier for holes": {"bar": "missed, with an error in a change of 0.63 eV, where 0.5 was allowed and predicting no change gives 1.03", "least_change_taken_as_resolved": "0.65 eV"}}, "failed": {"barrier for electrons": "an error in a change of 1.63 eV, against a bar of 0.50 and 1.60 for predicting no change"}}, "known_limit": "Against 12 measured cases on GaN and SiC, ten of this method's conduction edges were within about 0.8 eV, as often high as low. MgO's was about 3 eV too low, and that of an oxide of Al and Ti 1.5 eV too high. So a change in the barrier for electrons between insulators was no better than predicting none. Where our DFT code holds a lanthanide's 4f shell in the core, it uses pslibrary's PAW files with an added f projector. That projector was set by agreement with VASP, so a repeat in VASP isn't wholly independent.", "caveats": ["The learned potential treated Nd as La. DFT has Nd with its 4f shell in the core, so the edges leave out any 4f levels.", "By our own rule, a cell is partly crystallised if its cations' strongest Bragg peak is over half a perfect crystal's. Glassy ones have 0.15 to 0.4 of it, and some lie between.", "The hybrid's gaps of these glasses can miss those of real films by about 2 eV either way. Silica's is 9.9 eV against a measured 8.9 (Afanas'ev and Stesmans, 2000), and MgO's barriers on GaN are 2.3 eV for holes and 0.1 for electrons, against a measured 1.2 and 2.8 (Supardan and colleagues, 2019)."], "quench_ps": 13.8, "partly_crystallised": false, "density_g_cm3": 6.299, "optical_permittivity_zz": 4.233, "gap_ev": {"r2scan": 3.825, "hse06": 4.807, "dielectric_dependent_pbe0": 5.425, "dielectric_dependent_pbe0_with_vibrations": 5.173}, "cations": {"La": {"anions_around": 6.44, "median_bond_angstrom": 2.462}, "Nd": {"anions_around": 6.0, "median_bond_angstrom": 2.391}}, "largest_force_left_ev_angstrom": 0.045, "structure_from_learned_potential": {"lattice_angstrom": [[11.628, 0.0, 0.0], [0.0, 11.628, 0.0], [0.0, 0.0, 11.628]], "sites_fractional": [["La", 0.63, 0.0243, 0.6296], ["La", 0.1197, 0.0836, 0.2402], ["O", 0.5208, 0.6181, 0.4944], ["O", 0.7786, 0.1904, 0.5952], ["La", 0.4293, 0.8276, 0.492], ["O", 0.7233, 0.1219, 0.1455], ["Nd", 0.9009, 0.2161, 0.0983], ["O", 0.9531, 0.4457, 0.8102], ["La", 0.5917, 0.7344, 0.1011], ["Nd", 0.1415, 0.3571, 0.7725], ["O", 0.105, 0.7433, 0.3146], ["O", 0.0215, 0.2003, 0.7082], ["La", 0.4726, 0.5086, 0.2869], ["Nd", 0.7675, 0.0131, 0.3175], ["O", 0.7816, 0.6914, 0.6846], ["O", 0.9365, 0.9176, 0.3849], ["O", 0.0464, 0.9582, 0.6283], ["La", 0.3032, 0.2654, 0.0448], ["O", 0.3607, 0.682, 0.7817], ["O", 0.1792, 0.4319, 0.957], ["Nd", 0.1447, 0.8583, 0.9826], ["O", 0.4822, 0.1272, 0.055], ["O", 0.6588, 0.5812, 0.2226], ["O", 0.5346, 0.0603, 0.3475], ["O", 0.5195, 0.1845, 0.5873], ["O", 0.1052, 0.209, 0.091], ["O", 0.2825, 0.2853, 0.618], ["O", 0.8281, 0.4003, 0.0781], ["Nd", 0.9334, 0.7709, 0.2135], ["O", 0.1612, 0.5229, 0.6511], ["La", 0.4224, 0.9811, 0.1891], ["La", 0.8247, 0.4681, 0.2809], ["Nd", 0.0017, 0.5273, 0.0189], ["La", 0.3272, 0.5697, 0.9437], ["O", 0.2587, 0.7462, 0.5292], ["La", 0.6496, 0.0787, 0.9545], ["O", 0.4463, 0.3528, 0.4146], ["O", 0.7358, 0.8366, 0.2283], ["O", 0.49, 0.4364, 0.6647], ["Nd", 0.4364, 0.8733, 0.8409], ["O", 0.6263, 0.8743, 0.9575], ["La", 0.6292, 0.3373, 0.53], ["Nd", 0.9668, 0.2125, 0.4943], ["O", 0.2639, 0.9201, 0.2915], ["O", 0.0209, 0.7063, 0.5649], ["O", 0.7021, 0.9, 0.4789], ["La", 0.2138, 0.0806, 0.6838], ["La", 0.1691, 0.7295, 0.703], ["O", 0.1444, 0.1221, 0.446], ["O", 0.3509, 0.8511, 0.0417], ["O", 0.5195, 0.0548, 0.7968], ["O", 0.9283, 0.1632, 0.2979], ["O", 0.8519, 0.1437, 0.9158], ["O", 0.5329, 0.8301, 0.6646], ["O", 0.2818, 0.5541, 0.3462], ["La", 0.6116, 0.4366, 0.9984], ["O", 0.8762, 0.6876, 0.0342], ["O", 0.4283, 0.6099, 0.1087], ["La", 0.9085, 0.5408, 0.6298], ["La", 0.9621, 0.0198, 0.804], ["Nd", 0.3389, 0.4791, 0.5511], ["La", 0.2802, 0.7218, 0.2155], ["O", 0.0283, 0.9359, 0.1204], ["O", 0.4282, 0.4004, 0.9166], ["O", 0.2356, 0.9172, 0.8052], ["O", 0.6442, 0.2816, 0.8726], ["O", 0.0015, 0.544, 0.2194], ["O", 0.7353, 0.4502, 0.6615], ["Nd", 0.1342, 0.896, 0.4485], ["O", 0.7936, 0.9482, 0.745], ["La", 0.7924, 0.7674, 0.8744], ["O", 0.9985, 0.8182, 0.841], ["La", 0.6705, 0.7182, 0.3886], ["O", 0.6239, 0.6201, 0.9107], ["O", 0.8481, 0.6413, 0.3982], ["O", 0.3183, 0.1571, 0.2329], ["O", 0.6906, 0.3354, 0.3403], ["La", 0.3576, 0.17, 0.4451], ["La", 0.8767, 0.8429, 0.5735], ["Nd", 0.566, 0.2222, 0.2331], ["La", 0.8191, 0.2939, 0.7751], ["O", 0.4811, 0.7794, 0.2822], ["La", 0.4524, 0.2596, 0.7709], ["O", 0.1632, 0.6722, 0.0409], ["O", 0.9549, 0.4116, 0.4696], ["O", 0.4812, 0.3719, 0.1434], ["O", 0.268, 0.2027, 0.8501], ["La", 0.5831, 0.6136, 0.7003], ["O", 0.3299, 0.9916, 0.5504], ["La", 0.0869, 0.5728, 0.4056]]}, "structure_after_r2scan": {"lattice_angstrom": [[11.389, 0.126, -0.077], [0.126, 11.786, -0.235], [-0.077, -0.235, 11.639]], "sites_fractional": [["La", 0.6149, 0.0173, 0.6268], ["La", 0.1199, 0.0822, 0.2394], ["O", 0.5301, 0.6153, 0.4926], ["O", 0.7878, 0.1957, 0.5791], ["La", 0.4246, 0.8085, 0.4997], ["O", 0.7229, 0.1271, 0.148], ["Nd", 0.8981, 0.2161, 0.1003], ["O", 0.953, 0.4364, 0.8189], ["La", 0.5862, 0.732, 0.0917], ["Nd", 0.1428, 0.3543, 0.7748], ["O", 0.1045, 0.7484, 0.3138], ["O", 0.0247, 0.2005, 0.7045], ["La", 0.4769, 0.5038, 0.2904], ["Nd", 0.7653, 0.0147, 0.3177], ["O", 0.7838, 0.688, 0.6888], ["O", 0.9346, 0.9203, 0.387], ["O", 0.0569, 0.9394, 0.6299], ["La", 0.2992, 0.2643, 0.0448], ["O", 0.3569, 0.6947, 0.7867], ["O", 0.1783, 0.4282, 0.9611], ["Nd", 0.1463, 0.8528, 0.9862], ["O", 0.4805, 0.1223, 0.0577], ["O", 0.6596, 0.5834, 0.2125], ["O", 0.5503, 0.0711, 0.3443], ["O", 0.5248, 0.1893, 0.5882], ["O", 0.1027, 0.2013, 0.092], ["O", 0.2786, 0.2864, 0.617], ["O", 0.8366, 0.3985, 0.0797], ["Nd", 0.9314, 0.7705, 0.2096], ["O", 0.1675, 0.5218, 0.6728], ["La", 0.4286, 0.9782, 0.1935], ["La", 0.8261, 0.4738, 0.2784], ["Nd", 0.0004, 0.5234, 0.0196], ["La", 0.3234, 0.5702, 0.9363], ["O", 0.2434, 0.7578, 0.5307], ["La", 0.6495, 0.0785, 0.9541], ["O", 0.4367, 0.3473, 0.4138], ["O", 0.7332, 0.8439, 0.2211], ["O", 0.4868, 0.4387, 0.6628], ["Nd", 0.4341, 0.8767, 0.8451], ["O", 0.6213, 0.8759, 0.9549], ["La", 0.632, 0.3366, 0.5252], ["Nd", 0.9699, 0.22, 0.4918], ["O", 0.2666, 0.9229, 0.2914], ["O", 0.0115, 0.6907, 0.5708], ["O", 0.6977, 0.9022, 0.4744], ["La", 0.2233, 0.0764, 0.6855], ["La", 0.1631, 0.74, 0.7054], ["O", 0.1459, 0.1134, 0.4509], ["O", 0.3581, 0.8454, 0.0427], ["O", 0.5101, 0.0554, 0.7961], ["O", 0.9274, 0.1658, 0.2997], ["O", 0.8571, 0.1405, 0.9194], ["O", 0.5341, 0.8232, 0.6702], ["O", 0.2876, 0.5627, 0.3577], ["La", 0.6093, 0.4382, 0.0027], ["O", 0.8773, 0.6874, 0.0282], ["O", 0.4255, 0.604, 0.1072], ["La", 0.9143, 0.5334, 0.6437], ["La", 0.9694, 0.0188, 0.8009], ["Nd", 0.3308, 0.4655, 0.5522], ["La", 0.2807, 0.7213, 0.2144], ["O", 0.0323, 0.9281, 0.1255], ["O", 0.4288, 0.4027, 0.9139], ["O", 0.232, 0.9286, 0.8179], ["O", 0.6456, 0.2767, 0.8761], ["O", 0.0046, 0.5466, 0.2154], ["O", 0.7372, 0.4435, 0.666], ["Nd", 0.132, 0.9032, 0.4427], ["O", 0.7948, 0.9519, 0.7396], ["La", 0.7947, 0.7737, 0.8737], ["O", 0.0003, 0.8217, 0.8438], ["La", 0.6675, 0.7262, 0.3768], ["O", 0.6175, 0.6161, 0.9133], ["O", 0.8541, 0.6583, 0.3787], ["O", 0.3206, 0.1546, 0.2357], ["O", 0.6689, 0.363, 0.3294], ["La", 0.361, 0.1654, 0.4456], ["La", 0.8744, 0.8361, 0.5685], ["Nd", 0.5611, 0.2237, 0.2282], ["La", 0.8213, 0.2873, 0.7742], ["O", 0.48, 0.7792, 0.2836], ["La", 0.4547, 0.2634, 0.7699], ["O", 0.1598, 0.6714, 0.036], ["O", 0.9561, 0.4158, 0.4693], ["O", 0.4701, 0.3685, 0.1409], ["O", 0.2676, 0.2055, 0.8465], ["La", 0.5837, 0.6119, 0.7009], ["O", 0.3564, 0.9933, 0.5575], ["La", 0.0852, 0.5835, 0.4028]]}, "run_times": ["r²SCAN and HSE06 on the channel's crystal in our DFT code (4 atoms): 11 s on 16 vCPUs (Intel Xeon).", "melt, quench and vibrations of the glass with PET-MAD, 6 runs (90 atoms): 1,825 to 2,388 s each on 4 vCPUs (AMD EPYC).", "r²SCAN relaxation of the glass in our DFT code, 6 runs (90 atoms): 134 to 750 s each on 16 vCPUs (AMD EPYC, Intel Xeon).", "levels of the glass in our DFT code, once with HSE06 and twice with dielectric-dependent PBE0, 6 runs (90 atoms): 271 to 945 s each on 16 vCPUs (AMD EPYC, Intel Xeon).", "melt and quench of the insulator on the channel with PET-MAD, 10 runs (277 atoms): 642 to 1,619 s each on 16 vCPUs (AMD EPYC, Intel Xeon).", "r²SCAN relaxation of the stack in our DFT code, 10 runs (367 atoms): 514 to 1,457 s each on 16 vCPUs (Intel Xeon)."]}